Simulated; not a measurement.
{"formula": "CuScAs2O7", "space_group": "C2", "property": "surface energy and band edges", "of": {"face": "(2 0 -1)", "terminations": ["half a plane of O, with O at 0.58 Å and 2 O at 1.40 Å beneath it as cut", "half a plane of O, with O at 0.58 Å and 2 O at 1.40 Å beneath it as cut"]}, "method": {"name": "r²SCAN on a slab", "program": "dft"}, "notes": ["The cut leaves half of one plane on each side, and a face that ends in a whole plane can have very different values.", "The cut breaks 4.5 Sc–O (2.14 Å) and 2.2 As–O (1.75 Å) bonds per nm², for the two new faces together.", "The slab's two sides end in the same planes, but their atoms may lie differently, so its energy and stress are their means, and any pair of numbers has one for each.", "The slab is bare and stoichiometric. A learned potential (PET-OMat) chose its cut and starting positions, from which r²SCAN relaxed it, with its middle held.", "The remaining notes are on the crystal's structure and ground state.", "r²SCAN binds monovalent Cu in oxides too weakly against divalent Cu and the metal, by about 0.1 eV for each Cu atom in our test against measurement. So it makes Cu₂O unstable against CuO and Cu, though the real one is stable.", "r²SCAN puts Cu's and Ag's filled d levels too high, so such a compound's gap is typically 0.8 to 1.5 eV too narrow, and can close."], "caution": "Some of these results are doubtful; see the notes after them.", "structure": {"cell": {"a": 6.86, "b": 8.476, "c": 4.922, "beta": 103.93}, "sites": [["Cu", "2a", 0, 0, 0], ["Sc", "2a", 0, 0.6251, 0], ["As", "4c", 0.2104, 0.2865, 0.4104], ["O", "2b", 0, 0.2044, 0.5], ["O", "4c", 0.1155, 0.8075, 0.2853], ["O", "4c", 0.1559, 0.4624, 0.2656], ["O", "4c", 0.246, 0.1485, 0.1795]], "relaxed_in": "r²SCAN", "starting_structure": "a calculated one from the Open Quantum Materials Database", "slab": {"atoms": 132, "thickness_A": 18.6, "surface_cell": {"a": 6.77, "b": 13.54, "gamma": 102.5}}}, "values": {"mean_surface_energy_J_per_m2": null, "ionisation_energy_eV": null, "electron_affinity_eV": null}, "ground_state": {"method": "r²SCAN", "program": "dft", "energy_above_hull_meV_per_atom": 60, "magnetic_order": "none"}, "notes_on_the_results": {"notes": ["More than 3.5 Å below the face, neighbouring atoms move 0.8 Å against each other as the slab relaxes, so it may no longer be a piece of this crystal. So its figures are unreliable, and none is given as a value."], "on_the_method": {"known_error": "None applies, since it gives no value."}}, "run_times": {"this_property": ["The learned potential PET-OMat, first guess at the structure, which DFT may not use (11 atoms): 9 s on 4 vCPUs (AMD EPYC).", "The learned potential PET-OMat, screening and relaxations of candidate slabs, 3 runs (at most 128 atoms): from 3.2 min (1 face) to 11 min (14 faces) on 16 vCPUs, summing to 18 min.", "r²SCAN relaxation in a fixed cell (66 atoms, 12 k-points, cell with vacuum, 7 steps): 6 s on one H100 GPU.", "r²SCAN relaxation in a fixed cell, 8 runs (cell with vacuum): from 79 s (88 atoms, 8 k-points, 9 steps) to 35 min (176 atoms, 15 k-points, 13 steps) on 16 vCPUs, summing to 68 min.", "r²SCAN single point (66 atoms, 56 k-points, cell with vacuum): 6 s on one H100 GPU.", "r²SCAN single point, 4 runs: from 41 s (11 atoms, 275 k-points) to 7.1 min (22 atoms, 784 k-points) on 4 vCPUs (Intel Xeon), summing to 13 min.", "r²SCAN single point, 12 runs: from 14 s (66 atoms, 9 k-points, cell with vacuum) to 8.6 min (110 atoms, 56 k-points, cell with vacuum) on 16 vCPUs, summing to 55 min.", "r²SCAN single point with band energies, 2 runs (cell with vacuum): 7.5 min (176 atoms, 35 k-points, bands at 14 k-points) and 12 min (110 atoms, 56 k-points, bands at 16 k-points) on 16 vCPUs.", "r²SCAN single point with band energies, 2 runs (11 atoms, bands at 1 k-point): 28 s (135 k-points) and 30 s (144 k-points) on 4 vCPUs (Intel Xeon).", "HSE06 single point with band energies (11 atoms, 135 k-points, bands at 3 k-points): 21 s on 16 vCPUs (Intel Xeon).", "HSE06 single point (66 atoms, 9 k-points, cell with vacuum): 4.2 min on 16 vCPUs (Intel Xeon).", "Together these used 45 vCPU-hours and 13 s of an H100.", "These runs were for 4 cuts of its faces together."]}}